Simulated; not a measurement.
{"property": "charge levels of a point defect", "host": "bulk hexagonal BN", "formula": "BN", "space_group": "P6_3/mmc", "defect": "a vacancy of N", "symbol": "v_N", "method": "The defects' values and the gaps are calculated by DFT, and not measured. The main ones are the hybrid HSE06's, with PBE0's and r²SCAN's beside them where those were obtained. The program is the DFT code, a plane-wave PAW code, at 420 eV, with one mean-value k-point in each supercell. In every functional the cell is held at the measured lattice, and the host's sites and the distances between them are r²SCAN's. At each charge r²SCAN relaxed many starts in the small cell (sites, bonds made or broken, spins and random moves), and the best of those in the main cell. HSE06 then relaxed the best few at the charges that might be stable, with further starts where a carrier might settle on one atom. PBE0, whose gap is wider, relaxed HSE06's lowest states again. Charged cells have Kumagai and Oba's correction (Phys. Rev. B 89, 195205), by our own code, with the static permittivity. Band edges are the perfect crystal's in the same functional, a hybrid's from a coarse mesh plus r²SCAN's change to a fine one, and they aren't shifted to the measured gap. As a check of the size, r²SCAN's lowest structures were relaxed again in the large cell. There is no spin–orbit coupling, dispersion term or vibrational energy. Each run's spin is collinear and fixed. Open shells with no net spin were tried only on dangling bonds in a covalent crystal, or where some moments had turned over by themselves. Holes on separate anions were mostly tried only with parallel spins, so their net spin is undecided.", "known_error": "Against 60 measured levels of pairs, most of them in Si and none a deep one in an oxide, this method's HSE06 missed by 0.09 eV on average and by at most 0.42, so close levels or spins may be in the wrong order, and 14 of the 60 came out metastable or at or beyond a band's edge. Against 18 measured binding energies HSE06 missed by 0.21 eV on average and by at most 0.74, nearly always binding too strongly. Other functionals' values weren't checked against measurements. Levels in wide-gap oxides and nitrides are probably less sure, since they move with the share of exact exchange. The large cell moved about 95% of r²SCAN's levels and bindings by 0.09 eV or less, though it tends to move a layered host's further. Searching 61 defects again, with three times the random moves, found a lower state in HSE06 for 5 of them, by 0.2 to 0.5 eV, and at 7 of 183 stable charges.", "definitions": "Each charge has the lowest sites, shape and spin that were found for it, so a level may join states on unlike sites. Levels are thermodynamic. Stable charges, structures and unlabelled values are HSE06's. A level at or just beyond an edge is of a localised state, and may lie inside the real gap, above all where HSE06's is too narrow. Another functional's values are for the same charges, from its own valence band, and may lie outside its own gap. They're left out where no such state was obtained in it, or its lowest isn't counted. A state isn't counted if a carrier has over 30% of its weight spread on the far half of the atoms, so shallow, hydrogen-like levels are missing, and such a donor or acceptor shows as charged across the gap. Nor is one in which the host breaks down at an extreme charge, by joining its anions with more holes than the parts bring or by further atoms leaving their sites, though most that have a milder charge's shape do count, as do most pairs with v_O at +2. Such states weren't searched in full. A state's energy is its cell's less the perfect cell's, with its electrons exchanged at the valence band's top and no reservoir for its atoms. Its nearest atoms are in Å from its middle. An atom's moment is the spin in its share of the cell, which can be a neighbour's dangling bond's. A small v is a vacancy.", "notes_with_values_in_HSE06_unless_they_name_another_method": [], "band_gap_eV": {"HSE06": 5.55, "PBE0": 6.3, "r2SCAN": 4.79}, "stable_charges_in_HSE06": [1, 0, -1], "charge_transition_levels": [{"transition": "(+1/0)", "above_valence_band_eV": {"HSE06": 3.35, "PBE0": 3.73, "r2SCAN": 2.74, "r2SCAN_in_the_large_cell": 2.7}, "below_conduction_band_in_HSE06_eV": 2.2}, {"transition": "(0/-1)", "above_valence_band_eV": {"HSE06": 4.28, "PBE0": 4.66, "r2SCAN": 3.75, "r2SCAN_in_the_large_cell": 3.78}, "below_conduction_band_in_HSE06_eV": 1.27}], "states": [{"method": "HSE06", "charge": 2, "stable_for_fermi_levels_eV": null, "net_spin_μB": 1, "structure": "A 3-fold site of N is empty. Its largest moments, in μB, are 0.26 on B, 0.26 on B and 0.25 on B.", "energy_eV": {"HSE06": 389.811}, "of_which_Kumagai_Oba_correction_eV": 1.155}, {"method": "HSE06", "charge": 1, "stable_for_fermi_levels_eV": [0.0, 3.35], "net_spin_μB": 0, "structure": "A 3-fold site of N is empty.", "energy_eV": {"HSE06": 388.683}, "of_which_Kumagai_Oba_correction_eV": 0.255, "nearest_atoms": ["B 0.03 -1.39 0.00", "B -1.22 0.77 0.00", "B 1.27 0.77 0.00"]}, {"method": "HSE06", "charge": 0, "stable_for_fermi_levels_eV": [3.35, 4.28], "net_spin_μB": 1, "structure": "A 3-fold site of N is empty. Its largest moments, in μB, are 0.36 on B, 0.18 on B and 0.18 on B.", "energy_eV": {"HSE06": 392.034}, "of_which_Kumagai_Oba_correction_eV": 0, "nearest_atoms": ["B 1.09 0.72 -0.11", "B -1.12 0.72 -0.11", "B -0.01 -1.41 0.26"]}, {"method": "HSE06", "charge": -1, "stable_for_fermi_levels_eV": [4.28, 5.55], "net_spin_μB": 0, "structure": "A 3-fold site of N is empty.", "energy_eV": {"HSE06": 396.317}, "of_which_Kumagai_Oba_correction_eV": 0.393, "nearest_atoms": ["B 0.94 -0.56 -0.01", "B 0.09 1.26 -0.32", "B -1.08 -0.75 0.33"]}], "search": {"charges_tried": [-3, -2, -1, 0, 1, 2, 3, 4, 5], "r2SCAN_relaxations_in_the_small_cell": 492, "r2SCAN_relaxations_in_the_main_cell": 31, "HSE06_relaxations": 7}, "host_crystal": {"lattice": "measured (Wyckoff, Crystal Structures, volume 1, 1963), with the atoms relaxed in r²SCAN", "primitive_cell_Å": ["2.5040 0.0000 0.0000", "-1.2520 2.1685 0.0000", "0.0000 0.0000 6.6610"], "atoms_Å": ["B 0.0000 1.4457 1.6652", "B 1.2520 0.7228 4.9958", "N 0.0000 1.4457 4.9958", "N 1.2520 0.7228 1.6652"], "static_permittivity_in_r2SCAN_xx_yy_zz": [6.2, 6.2, 3.1], "supercells": {"small": {"atoms": 96, "nearest_image_Å": 10}, "main": {"atoms": 168, "nearest_image_Å": 12.8, "matrix": [[-2, 3, -1], [-2, 3, 1], [5, 3, -1]], "k_point": [0.23, 0.27, 0.25]}, "large": {"atoms": 344, "nearest_image_Å": 15.9}}}, "run_times": ["search of many r²SCAN relaxations, four at a time, in the small cell, 10 runs (95 atoms): 110 to 1,629 s each on 16 vCPUs (AMD EPYC).", "r²SCAN relaxation, in the main cell, 32 runs: 26 to 167 s each on 8 vCPUs (AMD EPYC).", "HSE06 band edges, in the primitive cell (4 atoms): 6 s on 32 vCPUs (AMD EPYC).", "r²SCAN band edges, in the primitive cell, 2 runs (4 atoms): 7 s each on 32 vCPUs (AMD EPYC).", "HSE06 relaxation, in the main cell, 8 runs: 5 to 11 s each on one H100.", "r²SCAN relaxation, in the large cell, 4 runs: 4 to 8 s each on one H100.", "PBE0 relaxation, in the main cell, 4 runs: 5 to 6 s each on one H100.", "PBE0 band edges, in the primitive cell (4 atoms): 7 s on 32 vCPUs (AMD EPYC)."]}